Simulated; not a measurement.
{"property": "adsorption energy", "adsorbate": "HF", "adsorbate_name": "hydrogen fluoride", "adsorbate_formula": "HF", "surface": "a free monolayer of MoS₂", "series": ["Adsorption of the hydrides of C, N, O and F on a free monolayer of MoS₂, changing the element", "Adsorption of the hydrogen halides on a free monolayer of MoS₂, changing the halogen", "Adsorption of fluorinating gases on a free monolayer of MoS₂, changing the gas", "Adsorption of HF on layered materials, changing the material"], "definition": "The energy of the slab with one adsorbate, less those of the relaxed clean slab and the free adsorbate, so that a negative one means binding. It has no zero-point, thermal or spin–orbit term.", "method": "Plane-wave PAW DFT, with a dipole correction and Gaussian smearing of 0.01 eV, extrapolated to none. r²SCAN+rVV10 relaxed the slabs at a cutoff of 570 eV with a shifted 2×2 mesh. rev-vdW-DF2, RPBE-D3, HSE06-D3 and ωB97M-V are self-consistent single points on those structures, at 510 eV (570 for ωB97M-V). D3 is the dftd3 library's, with zero damping for RPBE and Becke–Johnson damping for HSE06. The free adsorbate is in a box, at Γ. The DFT code's cutoffs are the middle of a smooth edge, and its single points have its search for lower electronic states. The slab's runs have no spin, and that with the adsorbate was tested for a magnetic state.", "slab": "The sheet has the bulk crystal's lattice, and one atom is held so that it can't drift. Its cell has 32 S and 16 Mo, and one adsorbate on one side, which is 0.72 per nm².", "search": "The learned potential PET-MAD with D3 and another learned potential proposed poses from 208 starts and 44 further moves. DFT took a few steps in 10 trials, and went on to relax 4. The search was for the whole molecule, and didn't look for its reactions, whose products may lie much lower. Starts were put in contact, so a barrier may lie between the gas and a structure here.", "known_errors": "Against 9 measured energies of hydrocarbons, N₂ and CO on graphite or graphene, r²SCAN+rVV10 passed our check. It missed them by 0.01 eV on average (3% of their mean), and changes between like cases by 0.02 eV (7%). The other methods' errors in the energies were 6% in rev-vdW-DF2 and 6% in RPBE-D3. None of those adsorbates had F, so this case counts as unchecked. In 76 adsorptions of molecules on silicon and, less often, its oxide and nitride, mostly weak ones, the mean differences from our values corrected to CCSD(T) were 8% (0.05 eV) for r²SCAN+rVV10, 10% for rev-vdW-DF2, 12% for ωB97M-V, 15% for RPBE-D3 and 17% for HSE06-D3. In 70 random cases, two searches that were at least as thorough as this one differed by over 0.05 eV in five (by up to 1.2 eV, or about 50%), and in a sixth only one of them found a minimum with the molecule whole. So a lower structure is missed in a few per cent or more. In 25 cases, 1.3 to 2 times the area moved the energy by 0.02 eV on average (1%), and 0.19 at most. In 27 cases on nine crystalline faces, a slab half as thick again moved it by 0.01 eV on average (1%) and 0.08 at most, but on rutile TiO₂(110) the thickness moved it by up to 0.3 eV (12%).", "adsorption_energy_eV": {"r²SCAN+rVV10": -0.16, "rev-vdW-DF2": -0.14, "RPBE-D3": -0.14, "HSE06-D3": -0.16, "ωB97M-V": -0.13}, "agreement": "The 5 functionals agree on the sign. They span 0.03 eV, or 19% of r²SCAN+rVV10's value.", "in_r²SCAN+rVV10": {"geometry": {"about": "A bond here is a distance within 0.4 Å of the sum of two covalent radii, or 0.3 Å with H.", "binding": "No atom of it is within bonding distance of the surface. It donates 1 hydrogen bond.", "hydrogen_bonds_ang": [{"adsorbate F–H···S": 2.31}], "height_of_its_lowest_F_over_the_outermost_S_ang": 2.85, "its_most_changed_bonds_free_and_adsorbed_ang": {"F–H": [[0.921, 0.929]]}, "largest_move_in_the_slab_but_for_H_ang": {"S": 0.01}, "shortest_distance_to_its_periodic_images_ang": 12.19}, "parts_of_the_energy_eV": {"straining_the_slab": 0.0, "straining_the_adsorbate": 0.01, "joining_the_two_in_those_shapes": -0.17}, "rVV10's_term_within_the_whole_eV": -0.06, "bader_charges_e": {"net_on_the_adsorbate's_atoms": -0.03, "at_its_closest_bonds_before_and_after": {"adsorbate H": [0.72, 0.7], "surface S (which had bonds to 3 Mo)": [-0.66, -0.71]}}, "dipole_of_the_free_adsorbate_debye": 1.79, "shift_of_the_vacuum_level_on_adsorption_eV": 0.39, "vibrations": {"about": "Harmonic and unscaled. The slab is fixed. Modes against the surface are rough, and those under 100 cm⁻¹ aren't listed.", "free_per_cm": [4092], "adsorbed_per_cm": [3869, 326, 316], "change_of_zero_point_energy_on_adsorption_eV": 0.04}, "structure": {"about": "In Å, from the slab's nearest atom, with z along the outward normal.", "cell_ang": [[12.693, 0.0, 0.0], [-6.346, 10.992, 0.0], [0.0, 0.0, 20.0]], "adsorbate": ["F 1.24 0.75 2.86", "H 0.72 0.44 2.15"], "nearest_atoms_of_the_slab": ["S 0.00 0.00 0.00", "S 1.59 2.75 0.01", "S 3.18 0.00 0.01", "Mo 1.59 0.92 -1.55", "S -1.59 2.75 0.01", "S 1.59 -2.75 0.01", "Mo -1.59 0.92 -1.55", "Mo 0.00 -1.84 -1.55", "S -3.17 0.00 0.01", "S -1.59 -2.75 0.01"]}}, "orbital_levels_from_the_vacuum_eV": {"about": "A thin slab's edges differ from a thick crystal's, and may be those of either face. An empty level within 1.2 eV of the vacuum is left out.", "r²SCAN+rVV10": {"clean_slab_over_the_whole_zone": {"highest_filled": -6.16, "lowest_empty": -4.4}, "free_adsorbate": {"highest_filled": -10.07}, "clean_slab_on_the_mesh": {"highest_filled": -6.19, "lowest_empty": -4.34}, "with_the_adsorbate_on_the_mesh": {"highest_filled": -6.58, "lowest_empty": -4.73, "shares_of_those_on_the_adsorbate": [0.0, 0.0]}}, "HSE06": {"clean_slab_over_the_whole_zone": {"highest_filled": -6.38, "lowest_empty": -4.23}, "free_adsorbate": {"highest_filled": -11.42}, "clean_slab_on_the_mesh": {"highest_filled": -6.44, "lowest_empty": -4.16}, "with_the_adsorbate_on_the_mesh": {"highest_filled": -6.84, "lowest_empty": -4.56, "shares_of_those_on_the_adsorbate": [0.0, 0.0]}}}, "runs_below": "They are those on the slab with its adsorbate, and any that ran out of memory. The references' had like inputs, and are left out with their warnings. The first steps were stopped after six on purpose, which the DFT code can call a failure.", "run_times": ["relaxations with a learned potential, and not DFT, 2 runs (50 atoms): 1 to 28 s each on one shared H100.", "anneals by molecular dynamics, and relaxations with a learned potential, and not DFT (50 atoms): 23 s on one shared H100.", "search for poses with the learned potential PET-MAD-S 1.6.0 and D3 (50 atoms): 346 s on 16 vCPUs (AMD EPYC).", "r²SCAN+rVV10 first steps from several poses in the DFT code, 3 runs (50 atoms): 140 to 329 s each on 8 vCPUs (AMD EPYC).", "r²SCAN+rVV10 relaxation, 3 runs (50 atoms): 34 to 96 s each on 8 vCPUs (AMD EPYC).", "r²SCAN+rVV10 forces at displaced structures, for vibrations, in the DFT code (50 atoms): 275 s on 8 vCPUs (AMD EPYC).", "r²SCAN+rVV10 single point, 2 runs (50 atoms): 304 to 343 s each on 8 vCPUs (AMD EPYC).", "rev-vdW-DF2 and RPBE single points (50 atoms): 34 s on 8 vCPUs (AMD EPYC).", "HSE06 single point (50 atoms): 22 s on one H200.", "ωB97M-V single point (50 atoms): 32 s on one H100."]}